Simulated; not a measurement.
{"fragment": "Al(C2H5)3", "formula": "AlC6H15", "covered_by": "Me-amd*, 5 in the cell, or 2.5 a nm²", "abbreviations": {"Me-amd": "N,N'-dimethylacetamidinate, C4H9N2"}, "face": "Al₃Sc(111)", "about": "Part of a network of reactions for the thermal atomic layer deposition of Al3Sc on itself. The slab was cut from the crystal at rev-vdW-DF2's lattice (a = 4.094 Å), and is 7.3 Å thick, with its lowest 50% of atoms held and Al and Sc outermost. In rev-vdW-DF2 it had the lowest surface energy of 9 endings of 5 low-index faces that aren't polar, each in its smallest cell, at chemical potentials midway between those of the film's equilibria with its two neighbouring solids. In rev-vdW-DF2's tests of this slab with Cl, CO and an adatom, a finer k-mesh than the energies' moved an energy of adsorption by up to 0.03 eV (2.3%), a wider cell (where the site was the same) by 0.04 eV (2.8%), and more held layers by 0.11 eV (7.6%), where the percentages are of those energies' mean size.", "method": "Plane-wave PAW DFT in our DFT code. rev-vdW-DF2 made the structures and vibrations, from starts that learned potentials proposed, and r²SCAN+rVV10, optB88-vdW and RPBE are single points on those structures. optB88-vdW is close kin to rev-vdW-DF2, so their agreement shows little. RPBE has no dispersion, so it binds large fragments too weakly, to the slab and to each other. A star marks what is adsorbed. Energies are electronic, with no zero-point energy unless they say so. PET-MAD ran with D3 dispersion. The slab is Al84Sc28, with its lowest 56 atoms held, in a cell of 2.03 nm² by 27.5 Å, with a dipole correction. Its k-mesh is 2×2 shifted for structures and 2×2 shifted for energies, which are extrapolated from a Gaussian smearing of 0.2 eV. Each energy had a search for lower electronic states. rev-vdW-DF2's also tested for a magnet, and the other methods have spin only where it found one. In a bond or a structure the slab's atoms are marked (s) and the layer's (l), and z is from the slab's highest atom under the layer alone. Atoms count as bonded within 1.22 times the sum of their covalent radii plus 0.1 Å, and hollows of different stacking aren't told apart. Wavenumbers are with the slab held still, so by the reduced mass the stretch of a bond to one of its atoms is too low, by up to about half where that atom is much the lighter. The layer is held still too, so the stretch of a heavy atom's bond to one of its light atoms can be several times too low. The layer's copies are spectators, and whatever the equation names is added to them. Every structure has that same count, which stay whole on the slab but are arranged anew, and its energy is taken against the layer alone, as its own search arranged it, which needn't be the lowest way. What is added can squeeze the spectators into the rest of a small cell, which can cost more than on a wide face at this coverage. Only a metal atom that is added, bare or in a complex, may bond to spectators, and not if one of its ligands is their like. Any other bond to one counts as another species, and so as another step. Whether such a layer would form, or last at a process's temperature, isn't tested here.", "the_layer_alone_in_rev-vdW-DF2": {"copies_by_their_bonds": {"N to 1 Al; N to 1 Sc": 2, "C to 1 Al and 1 Sc; N to 1 Al and 1 Sc (×2)": 2, "C to 1 Sc; N to 1 Al and 1 Sc (×2)": 1}}, "known_errors": ["Against 9 binding energies of H, O and small molecules on Ru, Rh and Ir, derived from measurements, the mean absolute error was 0.33 eV (29% of the mean size) in rev-vdW-DF2, 0.49 (43%) in r²SCAN+rVV10, 0.33 (29%) in optB88-vdW and 0.29 (25%) in RPBE. In rev-vdW-DF2, all of them were too strong. RPBE's error is mostly that of NH₃ and two alkanes, which it binds too weakly or not at all. In rev-vdW-DF2, 7 differences between them of over 0.2 eV (0.61 on average) were 25% off, and 100% had the right sign. So rev-vdW-DF2 missed our pass mark (0.2 eV and 25%, with differences under 50% off and 85% right in sign). Trends between faces are barely tested. No measured case had a halogen, a precursor or a large ligand, or was on Mo or a compound.", "In all 26 whole reactions that were checked against tabulated enthalpies (of metal halides, carbonyls and RuO₄), all four methods put the way from the gaseous precursor to the film too far uphill, by a mean 1.6 to 1.9 eV a molecule (47% to 57% of the mean size). Their spread doesn't show this error, and how it's shared among the steps is unknown.", "That check is of clean faces. Among spectators only two values were checked, water's binding among O on Ru and CO's barrier to burning among O on Rh (with 0.44 of a layer, against the measured 0.5), and the mean absolute error was 0.18 eV (20% of the mean size) in rev-vdW-DF2, 0.33 (37%) in r²SCAN+rVV10, 0.18 (21%) in optB88-vdW and 0.27 (30%) in RPBE. These are too few for a pass.", "A lower arrangement may exist. A fragment that is no step's reactant has seldom had such a start.", "Of 161 random states and tops on covered faces, a search twice as long from another seed found one lower by over 0.1 eV for 29 (18%), by 1.12 eV at most, and only a higher one for 25. It found one for 1 of the 2 that had none.", "In 14 random cases with no spin in the narrower cells, VASP's r²SCAN+rVV10 gave the saddles' heights over their two ends within 0.008 eV of this program's on average (1.0% of their mean size), and 0.04 eV at worst."], "search": "The learned potential PET-MAD relaxed 56 starts, and then 64 changes to the lowest. The starts brought the free molecule down onto the layer or into a hole in it, or took its poses from the clean face, so a lower form may lie behind a barrier. Another learned potential relaxed the lowest again. DFT relaxed 5 of the proposed structures.", "reaction": "Al(C2H5)3(g) → Al(C2H5)3*", "its_energy_eV": {"covered": {"rev-vdW-DF2": -0.79, "r²SCAN+rVV10": -0.8, "optB88-vdW": -1.1, "RPBE": 1.01, "range": "2.11 eV, 228% of their mean size (0.31 eV without RPBE)", "signs": "differ, but only by RPBE's"}, "clean": {"rev-vdW-DF2": -1.43, "r²SCAN+rVV10": -1.47, "optB88-vdW": -1.49, "RPBE": -0.05}}, "rise_from_the_clean_face_eV": {"rev-vdW-DF2": 0.64, "r²SCAN+rVV10": 0.66, "optB88-vdW": 0.39, "RPBE": 1.06, "range": "0.67 eV, 97% of their mean size (0.27 eV without RPBE)", "signs": "agree"}, "entrance": "PET-MAD pressed the molecule through the layer onto the slab and lifted it off in several ways, and DFT relaxed only the highest point of the lowest one or two, with the height of its centre held and springs that keep its bonds from stretching far, which can raise it. A point whose layer then moved by over 0.8 Å is passed over, so the easiest way in may be lower. It lay 6.3 Å from the slab, and at 0.24 eV against the free molecule in rev-vdW-DF2. It was still 1.1 Å above the layer there, so that energy probably comes from bending the molecule or rearranging the layer, which weren't told apart. It may be a real cost of getting ready to bind, or may be the search's.", "in_rev-vdW-DF2": {"bonded": "Al to 1 Al and 1 Sc; C to 1 Sc; H to 1 Sc (×2)", "bonded_on_the_clean_face": "Al to 2 Al and 1 Sc; C to 1 Sc; H to 1 Sc", "bonds_to_the_slab_Å": {"Al1–Al(s)": [2.78], "Al1–Sc(s)": [3.02], "C2–Sc(s)": [2.42], "H3–Sc(s)": [2.25], "H4–Sc(s)": [2.26]}, "own_bonds_Å": {"Al1–C2": 2.08, "C2–C5": 1.53, "Al1–C9": 2.01, "C9–C12": 1.53, "Al1–C16": 2.02, "C16–C19": 1.54}, "bader_charge_e": -0.34, "bader_charges_e": {"Al1": 1.98, "C2": -0.69, "C5": 0.04, "C9": -0.61, "C12": 0.03, "C16": -0.6, "C19": 0.03}, "work_function_eV": {"the_layer_alone": 2.73, "with_it": 2.98}, "wavenumbers_cm-1": "68 85 94 100 109 114 126 141 144 153 171 183 206 219 233 284 308 310 457 511 542 579 604 624 895 906 917 926 930 935 977 992 1014 1124 1153 1161 1204 1220 1271 1349 1354 1358 1384 1395 1399 1432 1435 1441 1444 1451 1451 2699 2747 2874 2881 2882 2887 2913 2929 2935 2941 2955 2965 2973 2988 2997", "to_the_nearest_spectators_Å": ["H18–H(l) 2.12", "H22–H(l) 2.19", "H11–H(l) 2.30"], "structure_Å": "Al1 0.00 0.00 2.30; C2 -0.42 -2.03 2.18; H3 0.32 -2.66 1.62; H4 -1.43 -2.28 1.74; C5 -0.43 -2.55 3.63; H6 -1.23 -2.07 4.21; H7 0.52 -2.33 4.14; H8 -0.58 -3.64 3.68; C9 1.78 0.07 3.23; H10 1.65 -0.51 4.17; H11 2.48 -0.52 2.62; C12 2.39 1.43 3.57; H13 1.71 2.01 4.20; H14 3.35 1.35 4.12; H15 2.59 2.02 2.65; C16 -1.59 0.72 3.31; H17 -2.38 -0.05 3.16; H18 -1.99 1.62 2.82; C19 -1.38 0.97 4.81; H20 -2.29 1.32 5.33; H21 -1.04 0.06 5.33; H22 -0.60 1.73 4.99; Sc(s) -0.48 -1.62 -0.20; Al(s) 0.08 1.23 -0.20; H(l) -3.63 2.90 3.23; H(l) -0.23 3.06 3.28; H(l) 2.96 -2.73 2.19"}, "notes": ["Some of the clean face's values are from a cell of another width."], "run_times": ["a search for a fragment's layers with the learned potential PET-MAD (247 atoms): 7,625 s on 16 vCPUs (AMD EPYC).", "anneals by molecular dynamics, and relaxations with a learned potential, and not DFT (187 atoms): 129 s on one shared H100.", "relaxations with a learned potential, and not DFT, 2 runs (187 to 209 atoms): 2 to 5 s each on one shared H100.", "rev-vdW-DF2 relaxation of a slab in our DFT code, 10 runs (187 to 209 atoms): 260 to 1,702 s each on 16 vCPUs (AMD EPYC, Intel Xeon).", "rev-vdW-DF2 single point on a slab in our DFT code, with a search for lower electronic states, 7 runs (187 to 209 atoms): 83 to 429 s each on 16 vCPUs (AMD EPYC, Intel Xeon).", "a search for a fragment's poses with the learned potential PET-MAD (134 atoms): 2,433 s on 16 vCPUs (Intel Xeon).", "a search for a fragment's poses among spectators with the learned potential PET-MAD (209 atoms): 2,964 s on 16 vCPUs (AMD EPYC).", "r²SCAN+rVV10 single point on a slab in our DFT code, with a search for lower electronic states, 4 runs (187 to 209 atoms): 180 to 463 s each on 16 vCPUs (AMD EPYC, Intel Xeon).", "optB88-vdW single point on a slab in our DFT code, with a search for lower electronic states, 4 runs (187 to 209 atoms): 63 to 188 s each on 16 vCPUs (AMD EPYC, Intel Xeon).", "RPBE single point on a slab in our DFT code, with a search for lower electronic states, 4 runs (187 to 209 atoms): 51 to 113 s each on 16 vCPUs (AMD EPYC, Intel Xeon).", "rev-vdW-DF2 force constants of an adsorbate by finite differences in our DFT code, 4 runs (209 atoms): 1,215 to 3,252 s each on 16 vCPUs (Intel Xeon).", "rev-vdW-DF2 relaxation with a molecule's height held in our DFT code, with the learned potential PET-MAD choosing the steps, 2 runs (209 atoms): 158 to 442 s each on 16 vCPUs (AMD EPYC)."]}